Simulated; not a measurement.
{"formula": "BaPbCu2F8", "space_group": "I422", "property": "a calculation that gave no result", "of": {"calculation": "magnetocrystalline anisotropy", "settings": {"functional": "r2SCAN", "self-consistent": false}}, "method": {"name": "magnetocrystalline anisotropy, for the crystal as relaxed in r²SCAN+U (U = 3 eV on Cu)", "program": "dft"}, "notes": ["The remaining notes are on the crystal's structure and ground state.", "In our tests on five chlorides and bromides, the gap in r²SCAN with a U was up to 1.5 eV too narrow. We have tested no fluoride, whose gap may be several eV too narrow.", "r²SCAN+U can choose the wrong magnetic order, or give one to a crystal that really has none.", "Where Cu is beyond divalent, the gap and the moments can be false: r²SCAN with a U gave both to LaCuO₃, whose films are paramagnetic metals (Wang et al., arXiv:2504.07369, 2025)."], "caution": "The crystal's structure or ground state is in some doubt; see the notes after the results.", "structure": {"cell": {"a": 5.845, "c": 10.883}, "sites": [["Ba", "2a", 0, 0, 0], ["Pb", "2b", 0, 0, 0.5], ["Cu", "4d", 0, 0.5, 0.25], ["F", "16k", 0.1566, 0.3276, 0.3708]], "relaxed_in": "r²SCAN+U (U = 3 eV on Cu)", "starting_structure": "a calculated one, made by putting other elements into a structure from the Materials Project or the Crystallography Open Database and relaxing it with the learned potential PET-OMat"}, "ground_state": {"method": "r²SCAN+U", "program": "dft", "energy_above_hull_meV_per_atom": 21, "magnetic_order": "antiferromagnetic", "kind_of_order_is_decided_in_this_method": false}, "notes_on_the_results": {"notes": ["The anisotropy is not settled, since the spins' response to spin–orbit coupling could not be solved in second variation. Self-consistent runs, which don't need that response, weren't made.", "The remaining notes are on the crystal's structure and ground state.", "The magnetic order is undecided, since the lowest states are too close to rank with confidence.", "The gap depends on the order: in r²SCAN+U and on the same k-points, another state, with a net moment of 2.0 μB per formula unit, has a gap that is 0.26 eV narrower."]}, "run_times": {"this_calculation": ["r²SCAN single point with force-theorem magnetic anisotropy, stopped by an error (24 atoms, 32 k-points, spin-polarised): 1.8 min on 16 vCPUs (Intel Xeon).", "r²SCAN single point (24 atoms, 32 k-points, spin-polarised): 92 s on 4 vCPUs (Intel Xeon).", "pymatgen, Ewald sums of magnetic dipoles: 1 s on 4 vCPUs (AMD EPYC).", "Together these used 35 vCPU-minutes."]}}